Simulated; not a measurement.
{"formula": "AgIn2PSe2", "space_group": "I-4m2", "property": "point defect", "of": {"defect": "N on Se's site"}, "method": {"name": "DD-RSH-CAM supercell at one k-point, with the atoms held where r²SCAN+rVV10 left them after a search in PBEsol, and corrected for its size", "program": "VASP 6.6.1, with our DFT code for the band gap and the permittivities, and pydefect 0.10.1 for the correction", "known_error": "Four deep acceptors' levels were 0.4 to 1.2 eV deeper than measured."}, "notes": ["Those differ slightly, which adds to the error of any difference between the runs, and can by itself fail a check.", "Only the nearest neighbours are listed, so longer bonds may be left out.", "The remaining notes are on the crystal's structure and ground state.", "r²SCAN+rVV10 puts Cu's and Ag's filled d levels too high, so such a compound's gap is typically 0.6 to 1.1 eV too narrow, and can close."], "caution": "Some of these results are doubtful; see the notes after them.", "structure": {"cell": {"a": 4.18, "c": 18.456}, "sites": [["Ag", "2a", 0, 0, 0], ["In", "4e", 0, 0, 0.3289], ["P", "2c", 0, 0.5, 0.25], ["Se", "4f", 0, 0.5, 0.5865]], "relaxed_in": "r²SCAN+rVV10", "starting_structure": "a calculated one, made by putting other elements into a structure from the Materials Project or the Crystallography Open Database and relaxing it with the learned potential PET-OMat"}, "values": {"host_band_gap_eV": 1.11, "stable_charges": [0, -1], "further_charges_may_be_stable": true, "transition_levels": [{"charges": "0/-1", "above_valence_band_eV": 0.64, "below_conduction_band_eV": 0.47}]}, "ground_state": {"method": "r²SCAN+rVV10", "program": "our DFT code", "energy_above_hull_meV_per_atom": 16, "magnetic_order": "none"}, "notes_on_the_results": {"notes": ["Charges from +1 to −1 were calculated, in a supercell of 54 atoms whose images lie 12.5 Å apart. There, at one mean-value k-point, away from Γ, VASP relaxed ten defect structures with PBEsol, and then, with r²SCAN+rVV10, the best at each charge that the defect held. A relaxation stops, often at its first step in the second functional, once it is predicted to gain under 4 meV more in the first or 8 meV in the second, and that gain is counted. One that runs out of steps may have up to 50 meV left. The size correction (after Kumagai and Oba) uses a static permittivity of 10.1 to 11.3 by axis, from our DFT code's perturbation theory with r²SCAN. That functional gives this crystal a direct gap of only 0.37 eV, so the permittivity is a rough one, from a coarse k-mesh that avoids the points of high symmetry.", "VASP then ran DD-RSH-CAM on three of the defect's structures and on the perfect cell, with the atoms held. Those are the states that were stable in r²SCAN or might become so, and the hybrid hasn't tested any other charge. The valence-band top is the perfect cell's highest level, moved by r²SCAN's step from its k-point to the true top, and the gap of 1.1 eV is DD-RSH-CAM's by our DFT code. DD-RSH-CAM's share of exact exchange falls from 100% at short range to 11% at long range, which is the inverse of the crystal's electronic permittivity, and is half way between at 0.4 Å.", "As the Fermi level rises through the gap, the defect's charge goes from 0 to −1. (0/−1) lies 0.64 eV above the valence-band top and 0.47 eV below the conduction-band bottom. No positive state was found to be stable in the gap (but no starting structure put a second hole into the first one's distortion).", "Counting from the valence-band top, the study from r²SCAN+rVV10's energies, in HSE06's gap of 0.9 eV, has (0/−1) at 0.50 eV. That puts (0/−1) 0.36 eV below HSE06's conduction-band bottom. That study's energy at a charge of 0 isn't plain r²SCAN's, whose self-interaction tends to spread a carrier. The trapped hole's energy is taken from its orbital, as calculated in the same structure without that carrier.", "At a charge of −1, it has 2 In at 2.11 Å and 2 Ag at 2.19 to 2.23 Å, where Se had 2 In at 2.61 Å and 2 Ag at 2.63 Å, and lies 0.3 Å off the site. At a charge of 0, with one unpaired electron and 58% of the atoms' spin on one N, it has 2 In at 2.16 Å and 2 Ag at 2.18 to 2.22 Å, where Se had 2 In at 2.61 Å and 2 Ag at 2.63 Å, and lies 0.4 Å off the site, and 2 Ag atoms have moved 0.7 to 0.8 Å towards the defect's site.", "With self-interaction taken out, the study in r²SCAN traps a hole 0.50 eV from the valence-band top, at a charge of 0. Methods can differ by half an eV or more on such a carrier, even on one structure."]}, "run_times": {"this_property": ["Our DFT code, r²SCAN DFPT permittivity and Born charges with their ground state (6 atoms, 243 k-points, further k-points of its own for the field's response): 28 s on 16 vCPUs (AMD EPYC).", "Our DFT code, RPA@r²SCAN dielectric matrix at one q-point with its ground state (6 atoms, 9 k-points, 673 empty bands, 150 eV screening cutoff): 22 s on 16 vCPUs (AMD EPYC).", "Our DFT code, DD-RSH-CAM single point (6 atoms, 147 k-points): 56 s on 16 vCPUs (AMD EPYC).", "Our DFT code, r²SCAN single point, 2 runs (6 atoms): 8 s (64 k-points) and 12 s (243 k-points) on 4 vCPUs (AMD EPYC).", "Our DFT code, r²SCAN single point with band energies, 4 runs (6 atoms): from 8 s (147 k-points, bands at 4 k-points) to 20 s (144 k-points, bands at 92 k-points) on 4 vCPUs (AMD EPYC), summing to 49 s.", "Our DFT code, HSE06 single point, 2 runs (6 atoms, 147 k-points): 35 to 42 s each on 16 vCPUs (AMD EPYC).", "Our DFT code, r²SCAN DFPT permittivity and Born charges with their ground state (6 atoms, 64 k-points): 3.1 min on 4 vCPUs (AMD EPYC).", "Our DFT code, r²SCAN DFPT Γ-point phonons with their ground state (6 atoms, 64 k-points): 12 min on 4 vCPUs (AMD EPYC).", "pydefect, finite-size charge corrections, 16 runs: 2 to 3 s each on 4 vCPUs, summing to 35 s.", "Its runs, timed or not, include those on the perfect crystal, and the semilocal search for the defect's structures."]}}